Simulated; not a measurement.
{"what": "Modifying a surface, as before an etch: added O, on Ge(111), with one Cl on each top Ge atom", "coverage": "1 O atom in the cell, which is 0.8 per nm², or 1/9 for each (1×1) cell of the unreconstructed face", "series": "The coverage changes, through 1, 2, 3, 9, 18 and 27 in the cell.", "method": "Plane-wave PAW DFT in our DFT code, with a smooth cutoff centred on 570 eV, a Γ-centred 3×3 mesh, a dipole correction, and Gaussian smearing of 0.02 eV, extrapolated to zero. Slabs and gases were relaxed in r²SCAN+rVV10. RPBE, rev-vdW-DF2 and HSE06 are single points on the r²SCAN+rVV10 structures and lattice, and of those only rev-vdW-DF2 has dispersion. The cell keeps the untreated lattice, so a modified layer can be strained. Energies have no zero-point, thermal or spin–orbit terms, and none is a barrier. Each slab's energy had a search for lower electronic states, spin-polarised ones included (a lighter one in HSE06). Each gas is the lowest of a few shapes, in each functional's own lowest spin, which needn't be the measured ground state.", "starting_surface": "Cl₉Ge₅₄H₉, over 124.7 Å². The slab was cut from the bulk crystal, with 3 bilayers and an H-capped back. The lowest bilayer and its H are held.", "search": "Basin hopping with short anneals, on the learned potentials PET-MAD-XS and PET-MAD-S (1.6), which have no spin, tried 3,609 structures, with the added atoms on the surface, in its bonds and beneath it. The surface's own atoms could move, but none was added or lost. A structure didn't count if a molecule had come off, if two like added atoms had bonded, if one lay among the held atoms, or if it stood over 6 Å above the starting top. DFT calculated 4 of them and relaxed 4, with PET-MAD-S choosing the optimiser's steps. The lowest in this cell needn't be the real surface's form, nor one that it can reach.", "known_errors": "This kind's check against measurements passed for structures, and missed for energies and levels. In r²SCAN+rVV10, 25 bond lengths of adatoms on metals, Si and Ge were off by a mean 1.3% (0.03 Å), and the commonest site was right in all 30 layers, though for I on Ni(100) the lowest structure was a rebuilt one, and not the measured overlayer. It overbound H, O, Cl and I on metals by a mean 12% of the bond to the free atom (0.41 eV in 14 cases, against a mark of 8%), and by 28% in the four with a halogen. On those 14, rev-vdW-DF2 erred by 12% and RPBE by 5%. They take the lowest calculated coverage, which can be below the measured one. In r²SCAN+rVV10, eight changes of a work function, ionisation energy or electron affinity were off by a mean 38% (0.51 eV, against a mark of 25%), and 11 of 12 measured signs were right. The largest error was 87% (2.6 eV), for O on diamond, where the search found a rebuilt layer that the real surface needn't have. No binding energy was checked on a semiconductor. Against nine measured enthalpies of reactions among main-group gases, the bare electronic energies were off by a mean 2% (0.16 eV) in r²SCAN+rVV10, 8% in RPBE, 5% in rev-vdW-DF2 and 2% in HSE06. Against four of tungsten's fluorides, which also lack spin–orbit coupling, r²SCAN+rVV10 overbound by a mean 7% (0.9 eV). Removal energies haven't been checked against measurements, and aren't etch rates. They can jump by several eV between coverages, with how well the hole heals. Of about 1,600 whose remaining atoms another calculation also reached, a fifth were over 10% lower with the rest in its lowest known form. RPBE's removal energies can be far below the others'. In one test each on Si, TiN and HfO₂, relaxing the slabs in RPBE at its own volume raised them by 1, 5 and 19% (up to 0.65 eV), which closed under a fifth of that difference. A second search, twice as hard and from another seed, ended over 0.05 eV a cell above or below the first in 3 of 78 plain overlayers, and in 33 of 76 rebuilt layers. Those 33 differed by a median 3% of the mean reaction energy (0.04 eV), and four by over 10%. On the same structures and one k-point, VASP differed from our DFT code by a mean 0.7% in both 173 reaction energies (0.01 eV) and 100 removal energies (0.03 eV). Lower structures can still have been missed. A rebuilt layer's shift of levels depends on the structure that its search ended in, which all the methods share. In 76 such layers a second search moved it by a mean 22% (0.24 eV) in r²SCAN+rVV10, and by up to 2 eV, with a change of sign. It moved 78 plain overlayers' shifts by a mean 4%, and seven of those by 0.05 to 0.5 eV. ", "lowest_structure_in_r²SCAN+rVV10": "Back bonds broken in the cell: 1. Added atoms that lie beneath a neighbour: 0.", "reaction_energies_eV (negative is downhill)": [{"reaction": "1/2 O₂(g) → O(surface)", "mean_from_the_starting_surface": {"r²SCAN+rVV10": -1.58, "RPBE": -0.88, "rev-vdW-DF2": -1.4, "HSE06": -1.31}, "methods_on_its_sign": "they agree"}, {"reaction": "O(g) → O(surface)", "mean_from_the_starting_surface": {"r²SCAN+rVV10": -4.41, "RPBE": -3.78, "rev-vdW-DF2": -4.48, "HSE06": -4.02}, "methods_on_its_sign": "they agree"}, {"reaction": "H₂O(g) → O(surface) + H₂(g)", "mean_from_the_starting_surface": {"r²SCAN+rVV10": 0.91, "RPBE": 1.48, "rev-vdW-DF2": 1.03, "HSE06": 1.31}, "methods_on_its_sign": "they agree"}], "taking_off_an_atom": {"about": "The energy to take one atom of the surface into the gas, alone or with ligands from within 5 Å. PET-MAD-S ranked up to 12 unlike atoms that have enough within that reach, mostly with only their own and the nearest others, and DFT relaxed what the easiest of those left behind. That had no further search, so each value is an upper bound on its reaction's energy in this cell. A lone atom was taken from a modified site. Bonds and moves are net changes, since a like atom can drop into the hole. Only these products were tried.", "from_this_surface": [{"leaves_as": "GeCl(g)", "its_unpaired_electrons_in_r²SCAN+rVV10": 1, "energy_eV": {"r²SCAN+rVV10": 3.75, "RPBE": 1.7, "rev-vdW-DF2": 2.71, "HSE06": 3.28}, "methods_on_the_sign": "they agree", "bonds_cut": {"Ge–Ge": 2, "Ge–O": 1}, "net_bonds_gained_by_the_rest": {"Ge–O": 2}, "its_ligands": "It had 1 of its 1 ligand already.", "atoms_tried": 8, "largest_move_of_the_rest_Å": 1.68, "doubts": ["Some of these results are doubtful; see the notes after them."], "notes_on_the_results": {"doubts": ["It has little or no gap in r²SCAN+rVV10, and the mesh was chosen for a slab with one."]}}, {"leaves_as": "GeO(g)", "its_unpaired_electrons_in_r²SCAN+rVV10": 0, "energy_eV": {"r²SCAN+rVV10": 3.56, "RPBE": 1.74, "rev-vdW-DF2": 2.43, "HSE06": 3.29}, "methods_on_the_sign": "they agree", "bonds_cut": {"Ge–Ge": 2, "Ge–Cl": 1, "Ge–O": 1}, "net_bonds_gained_by_the_rest": {"Ge–Cl": 1}, "its_ligands": "It had 1 of its 1 ligand already.", "atoms_tried": 4, "largest_move_of_the_rest_Å": 1.74, "doubts": ["Some of these results are doubtful; see the notes after them."], "notes_on_the_results": {"doubts": ["It has little or no gap in r²SCAN+rVV10, and the mesh was chosen for a slab with one."]}}], "from_the_starting_surface": [{"leaves_as": "GeCl(g)", "its_unpaired_electrons_in_r²SCAN+rVV10": 1, "energy_eV": {"r²SCAN+rVV10": 4.72, "RPBE": 2.79, "rev-vdW-DF2": 3.57, "HSE06": 4.5}, "methods_on_the_sign": "they agree", "bonds_cut": {"Ge–Ge": 3}, "its_ligands": "It had 1 of its 1 ligand already.", "atoms_tried": 1, "largest_move_of_the_rest_Å": 0.38, "doubts": ["Some of these results are doubtful; see the notes after them."], "notes_on_the_results": {"doubts": ["It has little or no gap in r²SCAN+rVV10, and the mesh was chosen for a slab with one."]}}]}, "the_modified_layer": {"about": "All in r²SCAN+rVV10, as means over each group. For the surface's own atoms, two numbers are the values before and after the modification. Bonds are judged by distance. A back bond joins two of the starting surface's atoms, other than H and terminal groups, and counts as broken once it's 25% longer or another atom has gone into it. ICOHP (more negative for a stronger covalent bond, and not a bond energy) and the bond order ICOBI come from our DFT code's own, still provisional projection, and compare only between bonds of the same elements. Bader's charges are left out where their basins are in doubt. Löwdin's depend on the projection, and show only trends.", "added_atoms": [{"atoms": "1 O, bonded to 2 Ge", "height_over_those_Å": 0.69, "Bader_charge_e": -1.25, "Löwdin_charge_e": -0.71, "O–Ge": {"length_Å": 1.757, "ICOHP_eV": -7.4, "ICOBI": 0.79}}], "lowest_and_highest_added_atom_over_the_starting_top_Å": [-1.68, -1.68], "mean_distance_to_the_nearest_like_added_atom_Å": {"O": 12.0}, "the_surface's_atoms": [{"atoms": "2 Ge, bonded to 1 O of the added atoms", "rise_Å": 0.17, "Bader_charge_e": [0.26, 0.89], "change_of_Löwdin_charge_e": 0.44, "back_bonds_an_atom": {"before": 3.5, "kept": 2.5, "broken": 1.0}, "kept_back_bonds": {"to": "Ge", "length_Å": [2.439, 2.421], "ICOHP_eV": [-5.27, -5.38], "ICOBI": [0.866, 0.835]}}], "broken_back_bonds_in_the_cell": 1}, "levels_eV": {"about": "The edges are the highest filled and lowest empty levels on the mesh, from the vacuum over the top face. The whole slab's are often states of its untreated back, so the upper half's take only levels with a third or more of their weight above about the starting slab's middle, and can jump by 1 eV or more as a level crosses that share. They are a thin slab's, which may be surface states, and aren't the bulk's ionisation energy or electron affinity.", "edges": {"r²SCAN+rVV10": {"before": {"whole_slab": [-6.13, -5.42], "upper_half": [-6.13, -5.42]}, "after": {"whole_slab": [-6.22, -5.43], "upper_half": [-6.22, -5.43]}}, "HSE06": {"before": {"whole_slab": [-6.38, -5.29], "upper_half": [-6.38, -5.29]}, "after": {"whole_slab": [-6.48, -5.31], "upper_half": [-6.48, -5.31]}}}, "rise_of_the_vacuum_level_over_the_held_atoms'_potential": {"r²SCAN+rVV10": 0.07, "RPBE": 0.06, "rev-vdW-DF2": 0.06, "HSE06": 0.08}}, "other_structures": {"others_that_r²SCAN+rVV10_relaxed_to_within_0.01_to_0.2_eV_a_cell": 2}, "structure": {"about": "Relaxed in r²SCAN+rVV10, in Cartesian Å, and without its 45 deepest atoms.", "cell": [[12.0, 0.0, 0.0], [-6.0, 10.392, 0.0], [0.0, 0.0, 30.0]], "added": ["O 2.04 2.14 11.31"], "others": ["Cl 2.00 4.45 13.21", "Cl -1.98 3.45 13.01", "Cl 5.97 3.45 13.01", "Cl 8.00 0.02 13.00", "Cl 5.99 10.34 12.97", "Cl -1.98 10.32 12.97", "Cl 8.00 6.92 12.97", "Cl 4.17 7.12 12.96", "Cl -0.17 7.12 12.96", "Ge 2.00 3.87 11.15", "Ge 10.01 3.42 10.86", "Ge 5.98 3.42 10.86", "Ge 2.00 10.38 10.84", "Ge 5.94 10.26 10.83", "Ge -1.94 10.24 10.83", "Ge 4.03 6.94 10.82", "Ge -0.02 6.92 10.82", "Ge 8.00 6.87 10.82", "Ge 2.01 0.86 10.08", "Ge -0.03 4.62 10.08", "Ge 4.03 4.64 10.08", "Ge 2.00 8.07 10.07", "Ge 7.99 4.56 10.07", "Ge 5.98 1.12 10.06", "Ge 10.01 1.12 10.06", "Ge 6.00 8.01 10.01", "Ge -2.00 7.99 10.00"]}, "run_times": ["r²SCAN+rVV10 relaxation of the starting surface in our DFT code, with other functionals' single points (72 atoms): 1,646 s on 16 vCPUs (AMD EPYC 9755).", "r²SCAN+rVV10 relaxations of a gas in our DFT code, with other functionals' single points, 6 runs (1 to 3 atoms): 29 to 800 s each on 8 vCPUs (AMD EPYC).", "relaxations with the treatment undone, on the learned potential PET-MAD-S (1.6): 24 s on 16 vCPUs (Intel Xeon 6975P-C).", "r²SCAN+rVV10 relaxations of the surfaces that products leave behind, in our DFT code, with other functionals' single points, 2 runs (70 to 71 atoms): 3,353 to 8,311 s each on 16 vCPUs (AMD EPYC, AMD EPYC 9755).", "HSE06 single points in our DFT code, from r²SCAN+rVV10's states, 2 runs (70 to 71 atoms): 119 to 139 s each on one H100.", "basin hopping on the learned potentials PET-MAD-XS and PET-MAD-S (1.6), 2 runs (73 atoms): 699 to 751 s each on 16 vCPUs (AMD EPYC, Intel Xeon).", "r²SCAN+rVV10 relaxations of a coverage's candidates in our DFT code, with other functionals' single points (73 atoms): 5,287 s on 16 vCPUs (Intel Xeon Platinum 8259CL).", "a look for atoms to remove, on the learned potential PET-MAD-S (1.6): 48 s on 16 vCPUs (AMD EPYC 9755)."]}